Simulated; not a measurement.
{"formula": "Ca2HfSnN4", "space_group": "P2/m", "property": "elastic stiffness", "method": {"name": "r²SCAN, from the stresses under strains of about 1% with the atoms relaxed, at 0 K", "program": "dft", "known_error": "In our tests of r²SCAN on semiconductors and insulators without moments, the bulk modulus was typically 6% from the measured one (167 crystals), and the shear modulus 4%, mostly too high (57)."}, "notes": ["The constants are the independent ones, in Voigt's notation, with x along a and y in the plane of a and b.", "The first three moduli are a polycrystal's, as Hill's means of Reuss's and Voigt's bounds, and they give the sound speeds and the Debye temperature. The hydrostatic bulk modulus is a single crystal's, in the limit of zero pressure. The minimum conductivity is Cahill's estimate of what vibrations alone would carry in the same solid fully disordered, at high temperature, and isn't the crystal's.", "An elastically stable crystal can still have unstable vibrations.", "The values leave out spin–orbit coupling.", "The remaining notes are on the crystal's structure and ground state.", "The gap in r²SCAN is typically 20 to 30% too narrow, by our tests."], "values": {"bulk_modulus_GPa": 167, "shear_modulus_GPa": 116, "young_modulus_GPa": 283, "poisson_ratio": 0.22, "elastically_stable": true, "elastic_constants_GPa": {"C11": 310, "C12": 99.6, "C13": 75.0, "C22": 365, "C23": 71.6, "C33": 337, "C44": 109, "C55": 107, "C66": 115, "C15": 15.0, "C25": -7.5, "C35": 5.0, "C46": -4.5}, "density_g_per_cm3": 6.87, "hydrostatic_bulk_modulus_GPa": 166, "bulk_modulus_bounds_GPa": [166, 167], "shear_modulus_bounds_GPa": [116, 117], "universal_anisotropy_index": 0.08, "bulk_over_shear_modulus": 1.43, "young_moduli_along_x_y_z_GPa": [271, 324, 312], "linear_compressibilities_along_x_y_z_per_TPa": [2.17, 1.73, 2.12], "longitudinal_sound_speed_km_per_s": 6.84, "transverse_sound_speed_km_per_s": 4.12, "mean_sound_speed_km_per_s": 4.55, "debye_temperature_K": 575, "minimum_lattice_thermal_conductivity_W_per_m_K": 1.5}, "structure": {"cell": {"a": 5.728, "b": 3.281, "c": 5.915, "beta": 109.63}, "sites": [["Ca", "1a", 0, 0, 0], ["Ca", "1e", 0.5, 0.5, 0], ["Hf", "1f", 0, 0.5, 0.5], ["Sn", "1g", 0.5, 0, 0.5], ["N", "2m", 0.2302, 0, 0.719], ["N", "2n", 0.2607, 0.5, 0.2854]], "relaxed_in": "r²SCAN", "starting_structure": "a calculated one from the Alexandria database"}, "ground_state": {"method": "r²SCAN", "program": "dft", "energy_above_hull_meV_per_atom": 46, "magnetic_order": "none"}, "run_times": {"this_property": ["r²SCAN relaxation in a fixed cell for the elastic constants, 4 runs (8 atoms, 168 k-points, 3 steps): 19 to 20 s each on 4 vCPUs (AMD EPYC), summing to 78 s.", "r²SCAN relaxation in a fixed cell for the elastic constants, 4 runs (8 atoms, 168 k-points, 3 steps): 9 to 13 s each on 16 vCPUs (AMD EPYC), summing to 45 s.", "Together these used 17 vCPU-minutes."]}}